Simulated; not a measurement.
{"formula": "SrCuPu2N4", "space_group": "Cmcm", "property": "band gap", "method": {"name": "HSE06, without phonons or spin–orbit coupling", "program": "dft"}, "notes": ["HSE06 exaggerates a metal's splitting of the spins, and can make a half-metal of one that really has no such gap, or no moments.", "The calculation keeps the crystal's symmetry, so it could miss a gap that needs orbitals or charges to order, or atoms to pair.", "The remaining notes are on the crystal's structure and ground state.", "A partly filled 5f shell has several states in r²SCAN, and a calculation can end in one that is up to 0.1 eV per atom above the lowest, with another gap and another ranking of the magnetic orders. In our tests, r²SCAN's volumes for metals with moments on plutonium ran from 6% too small to 10% too large.", "The ground state's moments on plutonium are the spins alone, without the orbital moments that spin–orbit coupling brings. The real moments on plutonium, and their order, may be quite different, and in many such metals they vanish.", "DFT can miss strong correlation in the 5f bands of plutonium, so the real states at the Fermi level may be quite different.", "r²SCAN can give a metal moments that are too large, or that the real one lacks, and can choose the wrong order."], "caution": "Some of these results are doubtful; see the notes after them.", "structure": {"cell": {"a": 3.51, "b": 11.539, "c": 11.497}, "sites": [["Sr", "4c", 0, 0.0959, 0.25], ["Cu", "4c", 0, 0.8248, 0.25], ["Pu", "8f", 0, 0.3683, 0.0577], ["N", "4a", 0, 0, 0], ["N", "4c", 0, 0.4256, 0.25], ["N", "8f", 0, 0.2586, 0.6026]], "relaxed_in": "r²SCAN", "starting_structure": "a calculated one from the Alexandria database"}, "values": {"band_gap_eV": 0.0, "gap_of_one_spin_eV": 2.76}, "ground_state": {"method": "r²SCAN", "program": "dft", "energy_above_hull_meV_per_atom": 3, "band_gap_eV": 0.0, "band_gap_with_spin_orbit_eV": 0.0, "magnetic_order": "ferromagnetic", "kind_of_order_is_decided_in_this_method": false}, "notes_on_the_results": {"notes": ["The bands touch, cross or nearly do, so any gap is under 0.05 eV.", "The band edges aren't followed once the gap has closed, so how far the bands overlap or have crossed is unknown.", "It is a half-metal in HSE06: the minority spin has a gap of 2.76 eV, with the Fermi level about 1.1 eV above the gap's lower edge.", "HSE06's state is the lower of two that were found with the d or f orbitals filled differently, by 22 meV per atom.", "In r²SCAN it is a half-metal too.", "The remaining notes are on the crystal's structure and ground state.", "The magnetic order is undecided, since the lowest states are too close to rank with confidence.", "Spin–orbit coupling takes the ground state's density of states at the Fermi level from 0.47 to 0.33 per eV per atom."], "on_the_method": {"known_error": "In our tests HSE06 and r²SCAN disagreed on which magnets are half-metals, as on Co₂MnSi and Co₂FeSi, and we have no test of one spin's gap against measurement."}}, "run_times": {"this_property": ["HSE06 single point with band energies (16 atoms, 96 k-points, bands at 9 k-points, spin-polarised): 44 min on 16 vCPUs (AMD EPYC).", "HSE06 single point with band energies, 2 runs (16 atoms, 96 k-points, bands at 9 k-points, spin-polarised): 9.2 to 19 min each on 32 vCPUs (Intel Xeon).", "PBEsol+U single point, 7 runs (16 atoms, 12 k-points, spin-polarised): 16 s to 2.2 min each on 4 vCPUs, summing to 6.9 min.", "PBEsol+U search for the lowest filling of the orbitals (16 atoms, 12 k-points, spin-polarised, light settings): 2.8 min on 4 vCPUs (Intel Xeon).", "HSE06 single point with band energies, with its SCF unconverged, 2 runs (16 atoms, 96 k-points, bands at 9 k-points, spin-polarised): 2.9 to 3.1 min each on 32 vCPUs (Intel Xeon).", "Together these used 31 vCPU-hours."]}}